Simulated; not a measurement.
{"formula": "CaLaZn3", "space_group": "Cmcm", "property": "relaxed structure and formation energy", "method": {"name": "r²SCAN", "program": "dft", "known_error": "On alloys and other crystals with few anions or none in our tests, it missed measured formation enthalpies by 0.05 eV per atom and volumes by 1.5% on average. Its competing phases and elements may have used any of our builds. Put on one zero, their energies agreed within 0.13 meV per atom in nine of ten, but about one magnetic run in fifty ended in another state."}, "notes": ["A learned potential took the relaxation's first steps, and DFT finished it. No distortion of lower symmetry was looked for, except any that an order of spins or orbitals brings, so the crystal may be unstable against one.", "The hull is built from a list of measured and predicted phases of these elements, in the same method. Most of those were relaxed by a learned potential and then loosely by DFT, which in a few left the potential's cell as it was.", "The states at the Fermi level are averaged over about 0.1 eV.", "A label such as Zn1 counts that element's sites, in the structure's order.", "The formation energy is relative to fcc Ca, double hcp La and hcp Zn.", "Our list of phases has no other structure of this formula, so none was compared."], "values": {"formation_energy_eV_per_atom": -0.318, "energy_above_hull_meV_per_atom": 26, "cohesive_energy_eV_per_atom": 2.4, "band_gap_eV": 0.0, "states_at_fermi_level_per_eV_per_atom": 0.86, "unenhanced_sommerfeld_coefficient_mJ_per_K2_per_mol_of_atoms": 2.03, "density_g_per_cm3": 5.15, "volume_Å3_per_atom": 24.18, "magnetic_order": "none", "dimensions_of_bonding": 3, "is_polar": false, "nearest_neighbours_Å": {"Zn–Zn": 2.6, "Ca–Zn": 3.08, "La–Zn": 3.25}, "neighbours": {"Ca": "7 Zn (2 at 3.08, 4 at 3.17 and 1 at 3.43 Å) and 6 Ca (4 at 3.83 and 2 at 3.88 Å)", "La": "12 Zn (4 at 3.25, 4 at 3.26 and 4 at 3.28 Å) and 2 La at 3.88 Å", "Zn1": "2 Zn at 2.65 Å (119° apart), 5 Ca (4 at 3.17 and 1 at 3.43 Å) and 2 La at 3.26 Å", "Zn2": "3 Zn (1 at 2.60 and 2 at 2.62 Å) and 6 La (2 at 3.26 and 4 at 3.28 Å)", "Zn3": "3 Zn (1 at 2.60 and 2 at 2.65 Å), 2 Ca at 3.08 Å and 4 La at 3.25 Å"}, "lowest_mixture_of_other_formulas": [{"formula": "CaLaZn4", "space_group": "Imm2", "share_of_atoms": 0.6, "formation_energy_eV_per_atom": -0.359, "structure_is_from": "OQMD"}, {"formula": "CaLaZn2", "space_group": "Fm-3m", "share_of_atoms": 0.4, "formation_energy_eV_per_atom": -0.322, "structure_is_from": "the Materials Project"}], "energy_above_that_mixture_meV_per_atom": 26}, "structure": {"cell": {"a": 3.879, "b": 27.327, "c": 4.562}, "sites": [["Ca", "4c", 0, 0.2062, 0.25], ["La", "4c", 0, 0.9275, 0.25], ["Zn", "4c", 0, 0.3317, 0.25], ["Zn", "4c", 0, 0.5236, 0.25], ["Zn", "4c", 0, 0.6188, 0.25]], "relaxed_in": "r²SCAN", "before_relaxation": {"source": "a calculated one from the Alexandria database", "space_group": "Cmcm", "cell": {"a": 3.812, "b": 27.618, "c": 4.624}, "sites": [["Ca", "4c", 0, 0.2073, 0.25], ["La", "4c", 0, 0.9274, 0.25], ["Zn", "4c", 0, 0.3305, 0.25], ["Zn", "4c", 0, 0.5236, 0.25], ["Zn", "4c", 0, 0.6191, 0.25]]}}, "notes_on_the_results": {"notes": ["The relaxed crystal is itself among the listed phases, one from Alexandria.", "No lower state came from starting with parallel or opposed spins. The first, coarse run had moments, which died in the relaxation."]}, "run_times": {"relaxation_and_ground_state": ["The learned potential PET-MAD, first guess at the structure, which DFT may not use (10 atoms): 15 s on 4 vCPUs (Intel Xeon).", "r²SCAN single point, 7 runs (10 atoms): from 14 s (200 k-points, light settings) to 49 s (160 k-points, spin-polarised, light settings) on 4 vCPUs (AMD EPYC), summing to 3.5 min.", "r²SCAN single point, 5 runs: from 11 s (10 atoms, 495 k-points) to 24 s (20 atoms, 100 k-points, spin-polarised, light settings) on 16 vCPUs (AMD EPYC), summing to 81 s.", "r²SCAN relaxation, 2 runs (10 atoms, 160 k-points, spin-polarised, 6 steps): 42 s each on 16 vCPUs (AMD EPYC).", "r²SCAN single point with band energies (10 atoms, 200 k-points, bands at 179 k-points): 16 s on 16 vCPUs (AMD EPYC).", "Together these used 63 vCPU-minutes."]}}